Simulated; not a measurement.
{"formula": "K3LiHf2S6", "space_group": "C2/m", "property": "band gap", "method": {"name": "HSE06, without phonons or spin–orbit coupling, but for the values that name the coupling", "program": "dft", "known_error": "In our tests on 150 semiconductors to which it gave 1 to 4 eV, HSE06 missed the measured gap by 0.3 eV on average, and was up to about 1 eV too narrow in ionic ones."}, "notes": ["The change that spin–orbit coupling makes to the gap is from HSE06 made self-consistent with it.", "In our tests on 16 gaps under 4 eV, HSE06 with the coupling was 0.2 eV narrower than measured on average, and it can be 1 eV narrower in an ionic crystal.", "Coordinates of k are in the reciprocal axes of the conventional cell."], "values": {"band_gap_eV": 3.03, "gap_type": "indirect", "valence_top_at": "Γ", "conduction_bottom_at": "zone-boundary point k = (0, 1, 0)", "least_direct_gap_eV": 3.26, "least_direct_gap_at": "zone-boundary point k = (0, 1, 0)", "band_gap_with_spin_orbit_eV": 2.96, "least_direct_gap_with_spin_orbit_eV": 3.26}, "structure": {"cell": {"a": 6.633, "b": 11.504, "c": 7.565, "beta": 106.9}, "sites": [["K", "2a", 0, 0, 0], ["K", "4g", 0, 0.3415, 0], ["Li", "2d", 0, 0.5, 0.5], ["Hf", "4h", 0, 0.1675, 0.5], ["S", "4i", 0.212, 0, 0.6915], ["S", "8j", 0.2423, 0.3228, 0.6957]], "relaxed_in": "r²SCAN", "starting_structure": "a calculated one from the Alexandria database"}, "ground_state": {"method": "r²SCAN", "program": "dft", "energy_above_hull_meV_per_atom": 0, "band_gap_eV": 2.46, "band_gap_with_spin_orbit_eV": 2.4, "magnetic_order": "none"}, "run_times": {"this_property": ["HSE06 single point with band energies, 2 runs (12 atoms): 9 s (18 k-points, bands at 1 k-point) and 11 s (36 k-points, bands at 5 k-points) on 16 vCPUs.", "HSE06+SOC single point with band energies (12 atoms, 18 k-points, bands at 1 k-point): 25 s on 16 vCPUs (AMD EPYC).", "Together these used 12 vCPU-minutes."]}}